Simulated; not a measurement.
{"formula": "HfZrB4", "space_group": "Pmmm", "property": "Bader charges", "method": {"name": "r²SCAN, with Bader's analysis of the density", "program": "our DFT code", "known_error": "In our tests on over 100 crystals, our DFT code's and VASP's mean charges of an element differed by 0.01 e in the median, and by about 0.3 e at most, in perchlorates, where our DFT code's match a calculation with all the electrons."}, "notes": ["A Bader charge is not an oxidation state: in a salt it's usually smaller, and in an alloy it also counts how the atoms share the space.", "Our own script averages the atoms' charges, and gives any maximum of the density on a bond between two like atoms of a non-metal or metalloid to those atoms.", "Electrons between the atoms, as in an electride, count as an atom's unless the density has a maximum there.", "The values leave out spin–orbit coupling."], "values": {"mean_charges_e": {"Hf": 1.68, "Zr": 1.64, "B": -0.83}, "mean_basin_volumes_Å3": {"Hf": 11.7, "Zr": 11.7, "B": 9.3}}, "structure": {"cell": {"a": 3.153, "b": 3.514, "c": 5.461}, "sites": [["Hf", "1a", 0, 0, 0], ["Zr", "1d", 0.5, 0, 0.5], ["B", "2r", 0, 0.5, 0.3316], ["B", "2t", 0.5, 0.5, 0.1654]], "relaxed_in": "r²SCAN", "starting_structure": "a calculated one from the Materials Project"}, "ground_state": {"method": "r²SCAN", "program": "our DFT code", "energy_above_hull_meV_per_atom": 0, "magnetic_order": "none"}, "run_times": {"this_property": ["Our DFT code, r²SCAN single point with Bader charges (6 atoms, 1,344 k-points): 15 s on 4 vCPUs (AMD EPYC)."]}}